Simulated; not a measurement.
{"series": "X• + H₂O → X–OH + H (X is the site's own atom), at the dangling bond that H110 leaves in a stack of SiO₂ on Si(001) (model 3), and in stacks of the same bonding, by the channel's share of Ge", "what_changes": "the channel's share of Ge", "about": "These values are gathered from the members' own records, and the series may have further members that aren't given here. A pair of members is compared in the methods that have both. The methods disagree on it if two put it in opposite orders, each by more than any stated margin, and it's otherwise too close to tell if one is within that margin. Signs are counted likewise. A percentage is null where the mean size is within the margin. Agreement between methods doesn't show that they're right.", "quantities": [{"quantity": "the barrier from the start, in eV", "methods_and_checks": [{"for": ["0%: a dangling bond on Si, backed by three Si, with Si"], "about": "Plane-wave PAW DFT, with waves that fade out about a cutoff of 510 eV and end at 561, the one k-point (¼, ¼, ¼) and 0.01 eV of Gaussian smearing. A learned potential proposed each route, and r²SCAN and HSE06 each relaxed its ends and its elastic band, unless a member's note says otherwise. The other hybrids are single points on HSE06's path, and the other functionals on r²SCAN's. Each member has its own lowest route, so the partner atoms can differ, as well as what the series changes. A route has a start and an end. Each is this route's own local minimum, with the reactants or the products side by side, and their lowest form can lie well under it. A site alone was relaxed once from the clean stack's structure, with no search for lower forms. Against 10 measured activation energies of H₂'s reaction with dangling bonds and of the H's loss, with zero-point terms, HSE06 was 0.35 eV off on average (16% of their size). That missed our marks, but beat predicting no change between like cases. The others' mean misses were: HISS 0.36 eV (17%), r²SCAN 0.39 eV (18%). At the Si and Ge of a channel, its barriers counted from H₂ in the gas were on average 0.33 eV too low (21%), and its energies to free an H atom 0.48 eV too high (18%). Some of the measured barriers count from H₂ dissolved in the oxide, which could move that first error by 0.1 eV (6%) either way. Those are all in Si, SiGe, SiC or SiO₂, and no other material's, passivant's or step's energy was checked. On SiO₂ on Si(001) (model 3): The disorder of so small a cell leaves a built-in field of about 0.5 V/nm in the film, in HSE06, which shifts its levels with depth."}, {"for": ["25%: a dangling bond on Si, backed by three Si, with Si₀.₇₅Ge₀.₂₅"], "about": "Plane-wave PAW DFT, with waves that fade out about a cutoff of 510 eV and end at 561, the one k-point (¼, ¼, ¼) and 0.01 eV of Gaussian smearing. A learned potential proposed each route, and r²SCAN and HSE06 each relaxed its ends and its elastic band, unless a member's note says otherwise. The other hybrids are single points on HSE06's path, and the other functionals on r²SCAN's. Each member has its own lowest route, so the partner atoms can differ, as well as what the series changes. A route has a start and an end. Each is this route's own local minimum, with the reactants or the products side by side, and their lowest form can lie well under it. A site alone was relaxed once from the clean stack's structure, with no search for lower forms. Against 10 measured activation energies of H₂'s reaction with dangling bonds and of the H's loss, with zero-point terms, HSE06 was 0.35 eV off on average (16% of their size). That missed our marks, but beat predicting no change between like cases. The others' mean misses were: HISS 0.36 eV (17%), r²SCAN 0.39 eV (18%). At the Si and Ge of a channel, its barriers counted from H₂ in the gas were on average 0.33 eV too low (21%), and its energies to free an H atom 0.48 eV too high (18%). Some of the measured barriers count from H₂ dissolved in the oxide, which could move that first error by 0.1 eV (6%) either way. Those are all in Si, SiGe, SiC or SiO₂, and no other material's, passivant's or step's energy was checked. On SiO₂ on strained Si₀.₇₅Ge₀.₂₅(001): The disorder of so small a cell leaves a built-in field of about 0.5 V/nm in the film, in HSE06, which shifts its levels with depth. The alloy's order has two planes of pure Si and two of half Ge in turn, which a trend with depth will follow. The three planes beside interface 2 have no Ge."}, {"for": ["50%: a dangling bond on Si, backed by two Si and one Ge, with Si₀.₅Ge₀.₅"], "about": "Plane-wave PAW DFT, with waves that fade out about a cutoff of 510 eV and end at 561, the one k-point (¼, ¼, ¼) and 0.01 eV of Gaussian smearing. A learned potential proposed each route, and r²SCAN and HSE06 each relaxed its ends and its elastic band, unless a member's note says otherwise. The other hybrids are single points on HSE06's path, and the other functionals on r²SCAN's. Each member has its own lowest route, so the partner atoms can differ, as well as what the series changes. A route has a start and an end. Each is this route's own local minimum, with the reactants or the products side by side, and their lowest form can lie well under it. A site alone was relaxed once from the clean stack's structure, with no search for lower forms. Against 10 measured activation energies of H₂'s reaction with dangling bonds and of the H's loss, with zero-point terms, HSE06 was 0.35 eV off on average (16% of their size). That missed our marks, but beat predicting no change between like cases. The others' mean misses were: HISS 0.36 eV (17%), r²SCAN 0.39 eV (18%). At the Si and Ge of a channel, its barriers counted from H₂ in the gas were on average 0.33 eV too low (21%), and its energies to free an H atom 0.48 eV too high (18%). Some of the measured barriers count from H₂ dissolved in the oxide, which could move that first error by 0.1 eV (6%) either way. Those are all in Si, SiGe, SiC or SiO₂, and no other material's, passivant's or step's energy was checked. On SiO₂ on strained Si₀.₅Ge₀.₅(001): The disorder of so small a cell leaves a built-in field of about 0.5 V/nm in the film, in HSE06, which shifts its levels with depth."}], "members": [{"member": "0%: a dangling bond on Si, backed by three Si, with Si", "note": "In HSE06 and r²SCAN the step between the relaxed ends differs from its name, as Si7–O209 is bonded at both ends. In HSE06 the H that is given off ends bonded to Si7 and Si15, and not as a free atom. In r²SCAN the H that is given off ends bonded to Si15, and not as a free atom. In r²SCAN the program warned that an end may lie above its minimum, which would make the barrier from it too low. In r²SCAN the path dips at least 0.06 eV under its end on that side of the top, so the barrier from that dip is higher. In r²SCAN another route's start, with the reactants placed otherwise, lies 0.09 eV under this one's, so the barrier from there is that much higher. In r²SCAN another route's end, with the products placed otherwise, lies 0.12 eV under this one's, so the barrier from there is that much higher. The two paths differ in whether Si7–Si15 and Si7–H211 change, so some of the functionals' spread may come from that.", "HSE06": 0.97, "HISS": 1.04, "LC-ωPBE": 0.9, "r²SCAN": 0.86, "r²SCAN+rVV10": 0.87, "RPBE": 0.89}, {"member": "25%: a dangling bond on Si, backed by three Si, with Si₀.₇₅Ge₀.₂₅", "note": "In HSE06 and r²SCAN the step between the relaxed ends differs from its name, as Si7–O209 is bonded at both ends. In HSE06 and r²SCAN the H that is given off ends bonded to Si7 and Si15, and not as a free atom. In r²SCAN another route's start, with the reactants placed otherwise, lies 0.08 eV under this one's, so the barrier from there is that much higher.", "HSE06": 0.98, "HISS": 1.05, "LC-ωPBE": 0.91, "r²SCAN": 0.87, "r²SCAN+rVV10": 0.88, "RPBE": 0.91}, {"member": "50%: a dangling bond on Si, backed by two Si and one Ge, with Si₀.₅Ge₀.₅", "note": "In HSE06 the step between the relaxed ends differs from its name, as Si7–Ge15 also breaks. In HSE06 and r²SCAN the H that is given off ends bonded to Si7, and not as a free atom. In HSE06 the program warned that an end may lie above its minimum, which would make the barrier from it too low. The two paths differ in whether Si7–Ge15 changes, so some of the functionals' spread may come from that.", "HSE06": 1.14, "HISS": 1.22, "LC-ωPBE": 1.11, "r²SCAN": 1.04, "r²SCAN+rVV10": 1.04, "RPBE": 1.04}], "agreement": {"margin": 0.05, "all methods": {"on_each_member's_sign": {"agree": 3, "disagree": 0}, "on_each_pair's_order": {"agree": 2, "disagree": 0, "too_close_to_tell": 1}}, "HISS against HSE06": {"on_each_member's_sign": {"agree": 3, "disagree": 0}, "on_each_pair's_order": {"agree": 2, "disagree": 0, "too_close_to_tell": 1}, "mean_difference": 0.0733, "mean_absolute_difference_as_percent_of_the_mean_size": 7.1, "mean_absolute_difference_in_changes_between_members_as_percent_of_their_mean_size": 5.9}, "LC-ωPBE against HSE06": {"on_each_member's_sign": {"agree": 3, "disagree": 0}, "on_each_pair's_order": {"agree": 2, "disagree": 0, "too_close_to_tell": 1}, "mean_difference": -0.0567, "mean_absolute_difference_as_percent_of_the_mean_size": 5.5, "mean_absolute_difference_in_changes_between_members_as_percent_of_their_mean_size": 23.5}, "r²SCAN against HSE06": {"on_each_member's_sign": {"agree": 3, "disagree": 0}, "on_each_pair's_order": {"agree": 2, "disagree": 0, "too_close_to_tell": 1}, "mean_difference": -0.107, "mean_absolute_difference_as_percent_of_the_mean_size": 10.4, "mean_absolute_difference_in_changes_between_members_as_percent_of_their_mean_size": 5.9}, "r²SCAN+rVV10 against HSE06": {"on_each_member's_sign": {"agree": 3, "disagree": 0}, "on_each_pair's_order": {"agree": 2, "disagree": 0, "too_close_to_tell": 1}, "mean_difference": -0.1, "mean_absolute_difference_as_percent_of_the_mean_size": 9.7, "mean_absolute_difference_in_changes_between_members_as_percent_of_their_mean_size": 0.0}, "RPBE against HSE06": {"on_each_member's_sign": {"agree": 3, "disagree": 0}, "on_each_pair's_order": {"agree": 2, "disagree": 0, "too_close_to_tell": 1}, "mean_difference": -0.0833, "mean_absolute_difference_as_percent_of_the_mean_size": 8.1, "mean_absolute_difference_in_changes_between_members_as_percent_of_their_mean_size": 17.6}}}, {"quantity": "the reverse barrier, in eV", "methods_and_checks": [{"for": ["0%: a dangling bond on Si, backed by three Si, with Si"], "about": "Plane-wave PAW DFT, with waves that fade out about a cutoff of 510 eV and end at 561, the one k-point (¼, ¼, ¼) and 0.01 eV of Gaussian smearing. A learned potential proposed each route, and r²SCAN and HSE06 each relaxed its ends and its elastic band, unless a member's note says otherwise. The other hybrids are single points on HSE06's path, and the other functionals on r²SCAN's. Each member has its own lowest route, so the partner atoms can differ, as well as what the series changes. A route has a start and an end. Each is this route's own local minimum, with the reactants or the products side by side, and their lowest form can lie well under it. A site alone was relaxed once from the clean stack's structure, with no search for lower forms. Against 10 measured activation energies of H₂'s reaction with dangling bonds and of the H's loss, with zero-point terms, HSE06 was 0.35 eV off on average (16% of their size). That missed our marks, but beat predicting no change between like cases. The others' mean misses were: HISS 0.36 eV (17%), r²SCAN 0.39 eV (18%). At the Si and Ge of a channel, its barriers counted from H₂ in the gas were on average 0.33 eV too low (21%), and its energies to free an H atom 0.48 eV too high (18%). Some of the measured barriers count from H₂ dissolved in the oxide, which could move that first error by 0.1 eV (6%) either way. Those are all in Si, SiGe, SiC or SiO₂, and no other material's, passivant's or step's energy was checked. On SiO₂ on Si(001) (model 3): The disorder of so small a cell leaves a built-in field of about 0.5 V/nm in the film, in HSE06, which shifts its levels with depth."}, {"for": ["25%: a dangling bond on Si, backed by three Si, with Si₀.₇₅Ge₀.₂₅"], "about": "Plane-wave PAW DFT, with waves that fade out about a cutoff of 510 eV and end at 561, the one k-point (¼, ¼, ¼) and 0.01 eV of Gaussian smearing. A learned potential proposed each route, and r²SCAN and HSE06 each relaxed its ends and its elastic band, unless a member's note says otherwise. The other hybrids are single points on HSE06's path, and the other functionals on r²SCAN's. Each member has its own lowest route, so the partner atoms can differ, as well as what the series changes. A route has a start and an end. Each is this route's own local minimum, with the reactants or the products side by side, and their lowest form can lie well under it. A site alone was relaxed once from the clean stack's structure, with no search for lower forms. Against 10 measured activation energies of H₂'s reaction with dangling bonds and of the H's loss, with zero-point terms, HSE06 was 0.35 eV off on average (16% of their size). That missed our marks, but beat predicting no change between like cases. The others' mean misses were: HISS 0.36 eV (17%), r²SCAN 0.39 eV (18%). At the Si and Ge of a channel, its barriers counted from H₂ in the gas were on average 0.33 eV too low (21%), and its energies to free an H atom 0.48 eV too high (18%). Some of the measured barriers count from H₂ dissolved in the oxide, which could move that first error by 0.1 eV (6%) either way. Those are all in Si, SiGe, SiC or SiO₂, and no other material's, passivant's or step's energy was checked. On SiO₂ on strained Si₀.₇₅Ge₀.₂₅(001): The disorder of so small a cell leaves a built-in field of about 0.5 V/nm in the film, in HSE06, which shifts its levels with depth. The alloy's order has two planes of pure Si and two of half Ge in turn, which a trend with depth will follow. The three planes beside interface 2 have no Ge."}, {"for": ["50%: a dangling bond on Si, backed by two Si and one Ge, with Si₀.₅Ge₀.₅"], "about": "Plane-wave PAW DFT, with waves that fade out about a cutoff of 510 eV and end at 561, the one k-point (¼, ¼, ¼) and 0.01 eV of Gaussian smearing. A learned potential proposed each route, and r²SCAN and HSE06 each relaxed its ends and its elastic band, unless a member's note says otherwise. The other hybrids are single points on HSE06's path, and the other functionals on r²SCAN's. Each member has its own lowest route, so the partner atoms can differ, as well as what the series changes. A route has a start and an end. Each is this route's own local minimum, with the reactants or the products side by side, and their lowest form can lie well under it. A site alone was relaxed once from the clean stack's structure, with no search for lower forms. Against 10 measured activation energies of H₂'s reaction with dangling bonds and of the H's loss, with zero-point terms, HSE06 was 0.35 eV off on average (16% of their size). That missed our marks, but beat predicting no change between like cases. The others' mean misses were: HISS 0.36 eV (17%), r²SCAN 0.39 eV (18%). At the Si and Ge of a channel, its barriers counted from H₂ in the gas were on average 0.33 eV too low (21%), and its energies to free an H atom 0.48 eV too high (18%). Some of the measured barriers count from H₂ dissolved in the oxide, which could move that first error by 0.1 eV (6%) either way. Those are all in Si, SiGe, SiC or SiO₂, and no other material's, passivant's or step's energy was checked. On SiO₂ on strained Si₀.₅Ge₀.₅(001): The disorder of so small a cell leaves a built-in field of about 0.5 V/nm in the film, in HSE06, which shifts its levels with depth."}], "members": [{"member": "0%: a dangling bond on Si, backed by three Si, with Si", "note": "In HSE06 and r²SCAN the step between the relaxed ends differs from its name, as Si7–O209 is bonded at both ends. In HSE06 the H that is given off ends bonded to Si7 and Si15, and not as a free atom. In r²SCAN the H that is given off ends bonded to Si15, and not as a free atom. In r²SCAN the program warned that an end may lie above its minimum, which would make the barrier from it too low. In r²SCAN the path dips at least 0.06 eV under its end on that side of the top, so the barrier from that dip is higher. In r²SCAN another route's start, with the reactants placed otherwise, lies 0.09 eV under this one's, so the barrier from there is that much higher. In r²SCAN another route's end, with the products placed otherwise, lies 0.12 eV under this one's, so the barrier from there is that much higher. The two paths differ in whether Si7–Si15 and Si7–H211 change, so some of the functionals' spread may come from that.", "HSE06": 0.91, "HISS": 1.07, "LC-ωPBE": 0.95, "r²SCAN": 0.82, "r²SCAN+rVV10": 0.8, "RPBE": 0.7}, {"member": "25%: a dangling bond on Si, backed by three Si, with Si₀.₇₅Ge₀.₂₅", "note": "In HSE06 and r²SCAN the step between the relaxed ends differs from its name, as Si7–O209 is bonded at both ends. In HSE06 and r²SCAN the H that is given off ends bonded to Si7 and Si15, and not as a free atom. In r²SCAN another route's start, with the reactants placed otherwise, lies 0.08 eV under this one's, so the barrier from there is that much higher.", "HSE06": 0.92, "HISS": 1.09, "LC-ωPBE": 1.04, "r²SCAN": 0.95, "r²SCAN+rVV10": 0.93, "RPBE": 0.8}, {"member": "50%: a dangling bond on Si, backed by two Si and one Ge, with Si₀.₅Ge₀.₅", "note": "In HSE06 the step between the relaxed ends differs from its name, as Si7–Ge15 also breaks. In HSE06 and r²SCAN the H that is given off ends bonded to Si7, and not as a free atom. In HSE06 the program warned that an end may lie above its minimum, which would make the barrier from it too low. The two paths differ in whether Si7–Ge15 changes, so some of the functionals' spread may come from that.", "HSE06": 1.58, "HISS": 1.68, "LC-ωPBE": 1.52, "r²SCAN": 1.65, "r²SCAN+rVV10": 1.63, "RPBE": 1.6}], "agreement": {"margin": 0.05, "all methods": {"on_each_member's_sign": {"agree": 3, "disagree": 0}, "on_each_pair's_order": {"agree": 2, "disagree": 0, "too_close_to_tell": 1}}, "HISS against HSE06": {"on_each_member's_sign": {"agree": 3, "disagree": 0}, "on_each_pair's_order": {"agree": 2, "disagree": 0, "too_close_to_tell": 1}, "mean_difference": 0.143, "mean_absolute_difference_as_percent_of_the_mean_size": 12.6, "mean_absolute_difference_in_changes_between_members_as_percent_of_their_mean_size": 10.4}, "LC-ωPBE against HSE06": {"on_each_member's_sign": {"agree": 3, "disagree": 0}, "on_each_pair's_order": {"agree": 2, "disagree": 0, "too_close_to_tell": 1}, "mean_difference": 0.0333, "mean_absolute_difference_as_percent_of_the_mean_size": 6.5, "mean_absolute_difference_in_changes_between_members_as_percent_of_their_mean_size": 26.9}, "r²SCAN against HSE06": {"on_each_member's_sign": {"agree": 3, "disagree": 0}, "on_each_pair's_order": {"agree": 2, "disagree": 0, "too_close_to_tell": 1}, "mean_difference": 0.00333, "mean_absolute_difference_as_percent_of_the_mean_size": 5.6, "mean_absolute_difference_in_changes_between_members_as_percent_of_their_mean_size": 23.9}, "r²SCAN+rVV10 against HSE06": {"on_each_member's_sign": {"agree": 3, "disagree": 0}, "on_each_pair's_order": {"agree": 2, "disagree": 0, "too_close_to_tell": 1}, "mean_difference": -0.0167, "mean_absolute_difference_as_percent_of_the_mean_size": 5.0, "mean_absolute_difference_in_changes_between_members_as_percent_of_their_mean_size": 23.9}, "RPBE against HSE06": {"on_each_member's_sign": {"agree": 3, "disagree": 0}, "on_each_pair's_order": {"agree": 2, "disagree": 0, "too_close_to_tell": 1}, "mean_difference": -0.103, "mean_absolute_difference_as_percent_of_the_mean_size": 10.3, "mean_absolute_difference_in_changes_between_members_as_percent_of_their_mean_size": 34.3}}}, {"quantity": "the reaction energy, in eV", "methods_and_checks": [{"for": ["0%: a dangling bond on Si, backed by three Si, with Si"], "about": "Plane-wave PAW DFT, with waves that fade out about a cutoff of 510 eV and end at 561, the one k-point (¼, ¼, ¼) and 0.01 eV of Gaussian smearing. A learned potential proposed each route, and r²SCAN and HSE06 each relaxed its ends and its elastic band, unless a member's note says otherwise. The other hybrids are single points on HSE06's path, and the other functionals on r²SCAN's. Each member has its own lowest route, so the partner atoms can differ, as well as what the series changes. A route has a start and an end. Each is this route's own local minimum, with the reactants or the products side by side, and their lowest form can lie well under it. A site alone was relaxed once from the clean stack's structure, with no search for lower forms. Against 10 measured activation energies of H₂'s reaction with dangling bonds and of the H's loss, with zero-point terms, HSE06 was 0.35 eV off on average (16% of their size). That missed our marks, but beat predicting no change between like cases. The others' mean misses were: HISS 0.36 eV (17%), r²SCAN 0.39 eV (18%). At the Si and Ge of a channel, its barriers counted from H₂ in the gas were on average 0.33 eV too low (21%), and its energies to free an H atom 0.48 eV too high (18%). Some of the measured barriers count from H₂ dissolved in the oxide, which could move that first error by 0.1 eV (6%) either way. Those are all in Si, SiGe, SiC or SiO₂, and no other material's, passivant's or step's energy was checked. On SiO₂ on Si(001) (model 3): The disorder of so small a cell leaves a built-in field of about 0.5 V/nm in the film, in HSE06, which shifts its levels with depth."}, {"for": ["25%: a dangling bond on Si, backed by three Si, with Si₀.₇₅Ge₀.₂₅"], "about": "Plane-wave PAW DFT, with waves that fade out about a cutoff of 510 eV and end at 561, the one k-point (¼, ¼, ¼) and 0.01 eV of Gaussian smearing. A learned potential proposed each route, and r²SCAN and HSE06 each relaxed its ends and its elastic band, unless a member's note says otherwise. The other hybrids are single points on HSE06's path, and the other functionals on r²SCAN's. Each member has its own lowest route, so the partner atoms can differ, as well as what the series changes. A route has a start and an end. Each is this route's own local minimum, with the reactants or the products side by side, and their lowest form can lie well under it. A site alone was relaxed once from the clean stack's structure, with no search for lower forms. Against 10 measured activation energies of H₂'s reaction with dangling bonds and of the H's loss, with zero-point terms, HSE06 was 0.35 eV off on average (16% of their size). That missed our marks, but beat predicting no change between like cases. The others' mean misses were: HISS 0.36 eV (17%), r²SCAN 0.39 eV (18%). At the Si and Ge of a channel, its barriers counted from H₂ in the gas were on average 0.33 eV too low (21%), and its energies to free an H atom 0.48 eV too high (18%). Some of the measured barriers count from H₂ dissolved in the oxide, which could move that first error by 0.1 eV (6%) either way. Those are all in Si, SiGe, SiC or SiO₂, and no other material's, passivant's or step's energy was checked. On SiO₂ on strained Si₀.₇₅Ge₀.₂₅(001): The disorder of so small a cell leaves a built-in field of about 0.5 V/nm in the film, in HSE06, which shifts its levels with depth. The alloy's order has two planes of pure Si and two of half Ge in turn, which a trend with depth will follow. The three planes beside interface 2 have no Ge."}, {"for": ["50%: a dangling bond on Si, backed by two Si and one Ge, with Si₀.₅Ge₀.₅"], "about": "Plane-wave PAW DFT, with waves that fade out about a cutoff of 510 eV and end at 561, the one k-point (¼, ¼, ¼) and 0.01 eV of Gaussian smearing. A learned potential proposed each route, and r²SCAN and HSE06 each relaxed its ends and its elastic band, unless a member's note says otherwise. The other hybrids are single points on HSE06's path, and the other functionals on r²SCAN's. Each member has its own lowest route, so the partner atoms can differ, as well as what the series changes. A route has a start and an end. Each is this route's own local minimum, with the reactants or the products side by side, and their lowest form can lie well under it. A site alone was relaxed once from the clean stack's structure, with no search for lower forms. Against 10 measured activation energies of H₂'s reaction with dangling bonds and of the H's loss, with zero-point terms, HSE06 was 0.35 eV off on average (16% of their size). That missed our marks, but beat predicting no change between like cases. The others' mean misses were: HISS 0.36 eV (17%), r²SCAN 0.39 eV (18%). At the Si and Ge of a channel, its barriers counted from H₂ in the gas were on average 0.33 eV too low (21%), and its energies to free an H atom 0.48 eV too high (18%). Some of the measured barriers count from H₂ dissolved in the oxide, which could move that first error by 0.1 eV (6%) either way. Those are all in Si, SiGe, SiC or SiO₂, and no other material's, passivant's or step's energy was checked. On SiO₂ on strained Si₀.₅Ge₀.₅(001): The disorder of so small a cell leaves a built-in field of about 0.5 V/nm in the film, in HSE06, which shifts its levels with depth."}], "members": [{"member": "0%: a dangling bond on Si, backed by three Si, with Si", "note": "In HSE06 and r²SCAN the step between the relaxed ends differs from its name, as Si7–O209 is bonded at both ends. In HSE06 the H that is given off ends bonded to Si7 and Si15, and not as a free atom. In r²SCAN the H that is given off ends bonded to Si15, and not as a free atom. In r²SCAN the program warned that an end may lie above its minimum, which would make the barrier from it too low. In r²SCAN the path dips at least 0.06 eV under its end on that side of the top, so the barrier from that dip is higher. In r²SCAN another route's start, with the reactants placed otherwise, lies 0.09 eV under this one's, so the barrier from there is that much higher. In r²SCAN another route's end, with the products placed otherwise, lies 0.12 eV under this one's, so the barrier from there is that much higher. The two paths differ in whether Si7–Si15 and Si7–H211 change, so some of the functionals' spread may come from that.", "HSE06": 0.06, "HISS": -0.03, "LC-ωPBE": -0.04, "r²SCAN": 0.04, "r²SCAN+rVV10": 0.06, "RPBE": 0.19}, {"member": "25%: a dangling bond on Si, backed by three Si, with Si₀.₇₅Ge₀.₂₅", "note": "In HSE06 and r²SCAN the step between the relaxed ends differs from its name, as Si7–O209 is bonded at both ends. In HSE06 and r²SCAN the H that is given off ends bonded to Si7 and Si15, and not as a free atom. In r²SCAN another route's start, with the reactants placed otherwise, lies 0.08 eV under this one's, so the barrier from there is that much higher.", "HSE06": 0.06, "HISS": -0.05, "LC-ωPBE": -0.13, "r²SCAN": -0.08, "r²SCAN+rVV10": -0.05, "RPBE": 0.11}, {"member": "50%: a dangling bond on Si, backed by two Si and one Ge, with Si₀.₅Ge₀.₅", "note": "In HSE06 the step between the relaxed ends differs from its name, as Si7–Ge15 also breaks. In HSE06 and r²SCAN the H that is given off ends bonded to Si7, and not as a free atom. In HSE06 the program warned that an end may lie above its minimum, which would make the barrier from it too low. The two paths differ in whether Si7–Ge15 changes, so some of the functionals' spread may come from that.", "HSE06": -0.44, "HISS": -0.45, "LC-ωPBE": -0.42, "r²SCAN": -0.6, "r²SCAN+rVV10": -0.6, "RPBE": -0.55}], "agreement": {"margin": 0.05, "all methods": {"on_each_member's_sign": {"agree": 1, "disagree": 1, "too_close_to_tell": 1}, "on_each_pair's_order": {"agree": 2, "disagree": 0, "too_close_to_tell": 1}}, "HISS against HSE06": {"on_each_member's_sign": {"agree": 1, "disagree": 0, "too_close_to_tell": 2}, "on_each_pair's_order": {"agree": 2, "disagree": 0, "too_close_to_tell": 1}, "mean_difference": -0.07, "mean_absolute_difference_as_percent_of_the_mean_size": 37.5, "mean_absolute_difference_in_changes_between_members_as_percent_of_their_mean_size": 20.0}, "LC-ωPBE against HSE06": {"on_each_member's_sign": {"agree": 1, "disagree": 1, "too_close_to_tell": 1}, "on_each_pair's_order": {"agree": 2, "disagree": 0, "too_close_to_tell": 1}, "mean_difference": -0.09, "mean_absolute_difference_as_percent_of_the_mean_size": 55.4, "mean_absolute_difference_in_changes_between_members_as_percent_of_their_mean_size": 42.0}, "r²SCAN against HSE06": {"on_each_member's_sign": {"agree": 1, "disagree": 1, "too_close_to_tell": 1}, "on_each_pair's_order": {"agree": 2, "disagree": 0, "too_close_to_tell": 1}, "mean_difference": -0.107, "mean_absolute_difference_as_percent_of_the_mean_size": 57.1, "mean_absolute_difference_in_changes_between_members_as_percent_of_their_mean_size": 28.0}, "r²SCAN+rVV10 against HSE06": {"on_each_member's_sign": {"agree": 2, "disagree": 0, "too_close_to_tell": 1}, "on_each_pair's_order": {"agree": 2, "disagree": 0, "too_close_to_tell": 1}, "mean_difference": -0.09, "mean_absolute_difference_as_percent_of_the_mean_size": 48.2, "mean_absolute_difference_in_changes_between_members_as_percent_of_their_mean_size": 32.0}, "RPBE against HSE06": {"on_each_member's_sign": {"agree": 3, "disagree": 0}, "on_each_pair's_order": {"agree": 2, "disagree": 0, "too_close_to_tell": 1}, "mean_difference": 0.0233, "mean_absolute_difference_as_percent_of_the_mean_size": 51.8, "mean_absolute_difference_in_changes_between_members_as_percent_of_their_mean_size": 48.0}}}, {"quantity": "the top's height over the separated reactants, with the site neutral, any molecule in the gas and any carrier at the band edge of the material that each member names, in eV", "methods_and_checks": [{"for": ["0%: a dangling bond on Si, backed by three Si, with Si"], "about": "Plane-wave PAW DFT, with waves that fade out about a cutoff of 510 eV and end at 561, the one k-point (¼, ¼, ¼) and 0.01 eV of Gaussian smearing. A learned potential proposed each route, and r²SCAN and HSE06 each relaxed its ends and its elastic band, unless a member's note says otherwise. The other hybrids are single points on HSE06's path, and the other functionals on r²SCAN's. Each member has its own lowest route, so the partner atoms can differ, as well as what the series changes. A route has a start and an end. Each is this route's own local minimum, with the reactants or the products side by side, and their lowest form can lie well under it. A site alone was relaxed once from the clean stack's structure, with no search for lower forms. Against 10 measured activation energies of H₂'s reaction with dangling bonds and of the H's loss, with zero-point terms, HSE06 was 0.35 eV off on average (16% of their size). That missed our marks, but beat predicting no change between like cases. The others' mean misses were: HISS 0.36 eV (17%), r²SCAN 0.39 eV (18%). At the Si and Ge of a channel, its barriers counted from H₂ in the gas were on average 0.33 eV too low (21%), and its energies to free an H atom 0.48 eV too high (18%). Some of the measured barriers count from H₂ dissolved in the oxide, which could move that first error by 0.1 eV (6%) either way. Those are all in Si, SiGe, SiC or SiO₂, and no other material's, passivant's or step's energy was checked. On SiO₂ on Si(001) (model 3): The disorder of so small a cell leaves a built-in field of about 0.5 V/nm in the film, in HSE06, which shifts its levels with depth."}, {"for": ["25%: a dangling bond on Si, backed by three Si, with Si₀.₇₅Ge₀.₂₅"], "about": "Plane-wave PAW DFT, with waves that fade out about a cutoff of 510 eV and end at 561, the one k-point (¼, ¼, ¼) and 0.01 eV of Gaussian smearing. A learned potential proposed each route, and r²SCAN and HSE06 each relaxed its ends and its elastic band, unless a member's note says otherwise. The other hybrids are single points on HSE06's path, and the other functionals on r²SCAN's. Each member has its own lowest route, so the partner atoms can differ, as well as what the series changes. A route has a start and an end. Each is this route's own local minimum, with the reactants or the products side by side, and their lowest form can lie well under it. A site alone was relaxed once from the clean stack's structure, with no search for lower forms. Against 10 measured activation energies of H₂'s reaction with dangling bonds and of the H's loss, with zero-point terms, HSE06 was 0.35 eV off on average (16% of their size). That missed our marks, but beat predicting no change between like cases. The others' mean misses were: HISS 0.36 eV (17%), r²SCAN 0.39 eV (18%). At the Si and Ge of a channel, its barriers counted from H₂ in the gas were on average 0.33 eV too low (21%), and its energies to free an H atom 0.48 eV too high (18%). Some of the measured barriers count from H₂ dissolved in the oxide, which could move that first error by 0.1 eV (6%) either way. Those are all in Si, SiGe, SiC or SiO₂, and no other material's, passivant's or step's energy was checked. On SiO₂ on strained Si₀.₇₅Ge₀.₂₅(001): The disorder of so small a cell leaves a built-in field of about 0.5 V/nm in the film, in HSE06, which shifts its levels with depth. The alloy's order has two planes of pure Si and two of half Ge in turn, which a trend with depth will follow. The three planes beside interface 2 have no Ge."}, {"for": ["50%: a dangling bond on Si, backed by two Si and one Ge, with Si₀.₅Ge₀.₅"], "about": "Plane-wave PAW DFT, with waves that fade out about a cutoff of 510 eV and end at 561, the one k-point (¼, ¼, ¼) and 0.01 eV of Gaussian smearing. A learned potential proposed each route, and r²SCAN and HSE06 each relaxed its ends and its elastic band, unless a member's note says otherwise. The other hybrids are single points on HSE06's path, and the other functionals on r²SCAN's. Each member has its own lowest route, so the partner atoms can differ, as well as what the series changes. A route has a start and an end. Each is this route's own local minimum, with the reactants or the products side by side, and their lowest form can lie well under it. A site alone was relaxed once from the clean stack's structure, with no search for lower forms. Against 10 measured activation energies of H₂'s reaction with dangling bonds and of the H's loss, with zero-point terms, HSE06 was 0.35 eV off on average (16% of their size). That missed our marks, but beat predicting no change between like cases. The others' mean misses were: HISS 0.36 eV (17%), r²SCAN 0.39 eV (18%). At the Si and Ge of a channel, its barriers counted from H₂ in the gas were on average 0.33 eV too low (21%), and its energies to free an H atom 0.48 eV too high (18%). Some of the measured barriers count from H₂ dissolved in the oxide, which could move that first error by 0.1 eV (6%) either way. Those are all in Si, SiGe, SiC or SiO₂, and no other material's, passivant's or step's energy was checked. On SiO₂ on strained Si₀.₅Ge₀.₅(001): The disorder of so small a cell leaves a built-in field of about 0.5 V/nm in the film, in HSE06, which shifts its levels with depth."}], "members": [{"member": "0%: a dangling bond on Si, backed by three Si, with Si", "note": "In HSE06 and r²SCAN the step between the relaxed ends differs from its name, as Si7–O209 is bonded at both ends. In HSE06 the H that is given off ends bonded to Si7 and Si15, and not as a free atom. In r²SCAN the H that is given off ends bonded to Si15, and not as a free atom. In r²SCAN the program warned that an end may lie above its minimum, which would make the barrier from it too low. In r²SCAN the path dips at least 0.06 eV under its end on that side of the top, so the barrier from that dip is higher. In r²SCAN another route's start, with the reactants placed otherwise, lies 0.09 eV under this one's, so the barrier from there is that much higher. In r²SCAN another route's end, with the products placed otherwise, lies 0.12 eV under this one's, so the barrier from there is that much higher. The two paths differ in whether Si7–Si15 and Si7–H211 change, so some of the functionals' spread may come from that.", "HSE06": 1.05, "HISS": 1.18, "LC-ωPBE": 1.28, "r²SCAN": 0.78, "r²SCAN+rVV10": 0.58, "RPBE": 1.32}, {"member": "25%: a dangling bond on Si, backed by three Si, with Si₀.₇₅Ge₀.₂₅", "note": "In HSE06 and r²SCAN the step between the relaxed ends differs from its name, as Si7–O209 is bonded at both ends. In HSE06 and r²SCAN the H that is given off ends bonded to Si7 and Si15, and not as a free atom. In r²SCAN another route's start, with the reactants placed otherwise, lies 0.08 eV under this one's, so the barrier from there is that much higher.", "HSE06": 1.05, "HISS": 1.17, "LC-ωPBE": 1.27, "r²SCAN": 0.78, "r²SCAN+rVV10": 0.58, "RPBE": 1.32}, {"member": "50%: a dangling bond on Si, backed by two Si and one Ge, with Si₀.₅Ge₀.₅", "note": "In HSE06 the step between the relaxed ends differs from its name, as Si7–Ge15 also breaks. In HSE06 and r²SCAN the H that is given off ends bonded to Si7, and not as a free atom. In HSE06 the program warned that an end may lie above its minimum, which would make the barrier from it too low. The two paths differ in whether Si7–Ge15 changes, so some of the functionals' spread may come from that.", "HSE06": 1.42, "HISS": 1.5, "LC-ωPBE": 1.45, "r²SCAN": 1.12, "r²SCAN+rVV10": 0.91, "RPBE": 1.74}], "agreement": {"margin": 0.05, "all methods": {"on_each_member's_sign": {"agree": 3, "disagree": 0}, "on_each_pair's_order": {"agree": 2, "disagree": 0, "too_close_to_tell": 1}}, "HISS against HSE06": {"on_each_member's_sign": {"agree": 3, "disagree": 0}, "on_each_pair's_order": {"agree": 2, "disagree": 0, "too_close_to_tell": 1}, "mean_difference": 0.11, "mean_absolute_difference_as_percent_of_the_mean_size": 9.4, "mean_absolute_difference_in_changes_between_members_as_percent_of_their_mean_size": 13.5}, "LC-ωPBE against HSE06": {"on_each_member's_sign": {"agree": 3, "disagree": 0}, "on_each_pair's_order": {"agree": 2, "disagree": 0, "too_close_to_tell": 1}, "mean_difference": 0.16, "mean_absolute_difference_as_percent_of_the_mean_size": 13.6, "mean_absolute_difference_in_changes_between_members_as_percent_of_their_mean_size": 54.1}, "r²SCAN against HSE06": {"on_each_member's_sign": {"agree": 3, "disagree": 0}, "on_each_pair's_order": {"agree": 2, "disagree": 0, "too_close_to_tell": 1}, "mean_difference": -0.28, "mean_absolute_difference_as_percent_of_the_mean_size": 23.9, "mean_absolute_difference_in_changes_between_members_as_percent_of_their_mean_size": 8.1}, "r²SCAN+rVV10 against HSE06": {"on_each_member's_sign": {"agree": 3, "disagree": 0}, "on_each_pair's_order": {"agree": 2, "disagree": 0, "too_close_to_tell": 1}, "mean_difference": -0.483, "mean_absolute_difference_as_percent_of_the_mean_size": 41.2, "mean_absolute_difference_in_changes_between_members_as_percent_of_their_mean_size": 10.8}, "RPBE against HSE06": {"on_each_member's_sign": {"agree": 3, "disagree": 0}, "on_each_pair's_order": {"agree": 2, "disagree": 0, "too_close_to_tell": 1}, "mean_difference": 0.287, "mean_absolute_difference_as_percent_of_the_mean_size": 24.4, "mean_absolute_difference_in_changes_between_members_as_percent_of_their_mean_size": 13.5}}}]}